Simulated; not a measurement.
{"material": "amorphous Si₄₄B₃₀C₁₈H₈ at 2.402 g/cm³", "family": "covalent amorphous films", "design": {"base": "Si", "second": "H", "second_percent": 8, "third": "C", "third_percent": 18, "fourth": "B", "fourth_percent": 30, "packing": 100}, "nominal_atomic_percent": {"B": 30.0, "C": 18.0, "H": 8.0, "Si": 44.0}, "method": "One cell of this glass, which learned potentials quenched from the melt and DFT then relaxed. One cell's values scatter about the glass's. Springs hindered gas molecules from forming while it was hot, and where there is Si they also hinder any O from bonding to C or H. The density is an input. So fast a quench leaves far more dangling bonds than a real film has, and the composition may really crystallise or unmix. VASP then calculated the cells in r²SCAN+rVV10 at one k-point, without spin. A cell counts as relaxed if no force is over 0.15 eV/Å. A learned potential proposes how the ions follow a strain or a field, and directions in which it slides are pinned. That can leave one cell's modulus a fifth too high. The moduli are Voigt's averages, an upper bound. Neighbours are counted within 0.4 Å of the sum of their covalent radii but not across four-membered rings, and their means are over the atoms other than hydrogen. The mean bond length averages each kind of bond's median, and leaves out bonds to hydrogen. The formation energy is from the elements' crystals and molecules, whose runs had their own cutoff and k-meshes, with no correction. The electrons' responses are plain r²SCAN's. The spectrum is of independent electrons on a finer mesh, with the empty bands raised by HSE06's shift. The index is at 633 nm, from ε∞ in a finite field, with that spectrum's dispersion. A defect's absorption can pull a cell's index below √ε∞.", "check_against_measurements": {"summary": "Against measurements on deposited films, at their measured densities, this method's mean error, and its root-mean-square error in a change, were: Young's modulus 15% high and 31% (9 cases, and 4 with no value); index 31% high and 76% (10 cases, and 7 with no value); dielectric constant κ 4% low and 23% (13 cases, and 1 with no value). Over amorphous materials of all sorts, they were 1% high and 2% for 50 bond lengths, and 1% high and 13% for 53 coordination numbers. The index did no better than predicting no change. No formation energy or thermal conductivity was compared.", "properties": {"Young's modulus": {"bar": "missed, with an error in a change of 31%, against a bar of 22% and 143% for predicting no change", "least_change_taken_as_resolved": "37%"}, "dielectric constant κ": {"bar": "missed, with an error in a change of 23%, against a bar of 15% and 40% for predicting no change", "least_change_taken_as_resolved": "27%"}, "mean bond length": {"bar": "missed, with an error in a change of 2.7% among films, against a bar of 2% and 22% for predicting no change", "least_change_taken_as_resolved": "4%"}, "mean coordination number": {"bar": "missed, with an error in a change of 13% (15% among films), against a bar of 10% and 69% for predicting no change", "least_change_taken_as_resolved": "17%"}}, "failed": {"refractive index": "an error in a change of 76%, against a bar of 3.5% and 18% for predicting no change"}}, "atoms_in_the_cell": {"B": 31, "C": 19, "H": 9, "Si": 46}, "density_g_per_cm3": 2.402, "youngs_modulus_gpa": 143.474, "mean_coordination": 4.167, "mean_bond_length_angstrom": 1.989, "formation_energy_ev_per_atom": 0.311, "pressure_gpa": -0.306, "bulk_modulus_gpa": 108.095, "shear_modulus_gpa": 56.098, "hse06_gap_between_levels_at_gamma_ev": 0.485, "failures": ["It gave no response to a field. Its ε∞ was very uneven or far too large, as a level in the gap can make it, and is left out."], "structure_from_the_learned_potential": {"cubic_cell_side_angstrom": 10.883, "positions_angstrom": {"B": [[7.939, 4.727, 10.184], [2.101, 1.242, 10.128], [6.46, 7.883, 1.541], [2.616, 2.796, 9.642], [9.393, 5.081, 8.259], [3.126, 3.324, 8.106], [4.519, 5.588, 2.219], [8.745, 3.804, 1.883], [1.381, 10.619, 10.405], [1.166, 3.958, 1.552], [0.086, 2.386, 1.892], [3.682, 7.74, 10.017], [5.119, 0.895, 3.612], [2.497, 9.62, 3.543], [1.543, 3.828, 8.658], [9.24, 7.565, 9.745], [9.062, 6.708, 7.205], [8.535, 4.528, 5.441], [5.949, 9.058, 7.791], [1.476, 9.472, 8.441], [0.134, 10.419, 7.753], [3.403, 1.981, 0.074], [4.796, 9.559, 2.604], [2.768, 0.117, 2.483], [5.592, 10.27, 9.076], [4.442, 9.281, 9.854], [0.225, 9.959, 9.453], [7.02, 7.851, 8.457], [8.537, 2.559, 8.709], [6.943, 2.184, 2.649], [0.901, 2.509, 9.548]], "C": [[9.086, 3.991, 9.358], [5.553, 10.211, 10.591], [8.737, 1.108, 9.485], [8.408, 3.121, 4.632], [3.723, 8.671, 3.295], [7.73, 4.68, 0.842], [6.556, 10.569, 7.934], [7.788, 3.383, 3.207], [9.13, 5.174, 6.689], [9.799, 6.589, 8.642], [4.592, 4.761, 0.904], [8.227, 10.458, 1.164], [4.376, 0.152, 2.343], [8.036, 8.593, 9.474], [6.216, 8.943, 2.739], [9.564, 9.972, 7.194], [9.566, 2.566, 1.142], [6.733, 0.958, 3.633], [6.545, 1.994, 1.091]], "H": [[10.251, 9.243, 9.859], [1.515, 9.332, 4.175], [9.264, 10.1, 1.133], [8.776, 2.522, 7.518], [9.612, 4.584, 2.348], [5.41, 7.395, 1.14], [7.787, 7.236, 7.419], [9.429, 2.711, 4.535], [0.075, 2.051, 3.066]], "Si": [[0.994, 6.887, 3.459], [2.318, 7.545, 0.52], [0.77, 5.819, 9.0], [4.139, 5.442, 5.895], [3.755, 1.509, 7.495], [9.432, 0.233, 5.688], [9.789, 7.125, 0.798], [7.796, 6.348, 1.728], [8.281, 10.291, 8.546], [1.697, 1.313, 1.247], [4.667, 4.644, 8.072], [0.713, 5.682, 0.485], [8.294, 1.307, 0.481], [7.498, 10.251, 2.908], [4.729, 8.983, 6.247], [6.117, 1.331, 7.2], [9.712, 8.372, 6.204], [5.354, 8.108, 4.189], [5.042, 0.861, 0.709], [3.056, 10.586, 8.874], [6.576, 5.994, 9.238], [3.161, 3.54, 1.342], [3.148, 7.047, 2.606], [4.512, 5.938, 10.219], [7.131, 9.239, 0.174], [0.866, 7.211, 5.729], [10.655, 8.575, 2.402], [4.285, 0.277, 5.464], [5.456, 5.772, 4.008], [2.236, 7.63, 8.623], [3.699, 2.439, 3.546], [10.585, 0.996, 9.196], [7.513, 1.547, 5.246], [1.376, 3.198, 6.72], [3.044, 7.394, 6.489], [7.657, 5.198, 3.784], [1.555, 9.631, 1.326], [6.411, 3.276, 8.851], [0.681, 0.985, 6.273], [10.879, 4.963, 5.845], [10.398, 3.426, 10.644], [6.178, 3.71, 0.468], [2.633, 3.982, 4.9], [0.777, 4.594, 3.452], [9.28, 9.367, 4.101], [2.249, 0.681, 4.483]]}}, "structure_relaxed_by_dft": {"cubic_cell_side_angstrom": 10.883, "positions_angstrom": {"B": [[7.881, 4.738, 10.136], [2.009, 1.29, 10.177], [6.578, 7.874, 1.645], [2.584, 2.827, 9.679], [9.345, 5.042, 8.182], [3.209, 3.481, 8.206], [4.69, 5.874, 2.064], [8.737, 3.811, 1.852], [1.244, 10.722, 10.554], [1.233, 3.868, 1.642], [0.036, 2.417, 1.888], [3.657, 7.769, 10.077], [5.157, 0.933, 3.649], [2.42, 9.647, 3.452], [1.569, 3.879, 8.605], [9.231, 7.569, 9.776], [9.004, 6.612, 7.244], [8.511, 4.51, 5.393], [5.936, 9.087, 7.757], [1.527, 9.521, 8.281], [0.147, 10.429, 7.748], [3.376, 1.992, 0.084], [4.782, 9.6, 2.592], [2.754, 0.229, 2.526], [5.602, 10.244, 9.109], [4.338, 9.345, 9.936], [0.336, 9.881, 9.461], [6.888, 7.955, 8.588], [8.516, 2.424, 8.61], [6.954, 2.191, 2.641], [0.883, 2.568, 9.467]], "C": [[8.928, 3.931, 9.225], [5.515, 10.215, 10.63], [8.765, 1.057, 9.499], [8.445, 3.112, 4.611], [3.671, 8.709, 3.224], [7.769, 4.699, 0.799], [6.564, 10.576, 7.962], [7.781, 3.382, 3.176], [9.173, 5.155, 6.6], [9.765, 6.563, 8.629], [4.615, 4.773, 0.873], [8.207, 10.447, 1.178], [4.368, 0.2, 2.377], [8.017, 8.591, 9.509], [6.196, 8.953, 2.755], [9.552, 9.944, 7.227], [9.574, 2.58, 1.072], [6.765, 0.955, 3.636], [6.554, 2.004, 1.089]], "H": [[10.367, 9.096, 9.797], [1.473, 9.393, 4.162], [9.227, 10.038, 1.104], [8.841, 2.334, 7.44], [9.615, 4.563, 2.312], [5.433, 6.962, 1.585], [7.894, 7.22, 7.242], [9.48, 2.741, 4.498], [0.031, 1.937, 3.021]], "Si": [[1.061, 6.861, 3.442], [2.084, 7.565, 0.404], [0.727, 5.817, 8.981], [4.166, 5.455, 5.854], [3.873, 1.588, 7.637], [9.437, 0.176, 5.687], [9.804, 7.095, 0.789], [7.859, 6.334, 1.757], [8.29, 10.265, 8.574], [1.691, 1.386, 1.281], [4.838, 4.721, 7.981], [0.621, 5.517, 0.48], [8.294, 1.295, 0.475], [7.488, 10.255, 2.919], [4.67, 9.049, 6.257], [6.228, 1.323, 7.187], [9.748, 8.385, 6.208], [5.291, 8.168, 4.211], [5.043, 0.88, 0.737], [3.023, 10.62, 8.933], [6.54, 6.091, 9.256], [3.243, 3.549, 1.388], [3.183, 7.104, 2.494], [4.532, 5.994, 10.265], [7.078, 9.237, 0.204], [0.891, 7.146, 5.75], [10.623, 8.508, 2.423], [4.262, 0.372, 5.549], [5.438, 5.863, 3.988], [2.151, 7.666, 8.645], [3.792, 2.475, 3.559], [10.62, 0.95, 9.228], [7.579, 1.538, 5.209], [1.41, 3.152, 6.718], [3.059, 7.383, 6.531], [7.586, 5.175, 3.761], [1.463, 9.676, 1.41], [6.408, 3.2, 8.813], [0.679, 0.958, 6.238], [0.05, 4.901, 5.842], [10.28, 3.469, 10.513], [6.198, 3.723, 0.46], [2.698, 3.94, 4.947], [0.88, 4.568, 3.531], [9.25, 9.293, 4.114], [2.251, 0.687, 4.491]]}}, "run_times": ["melt and quenches on learned NEPs in LAMMPS, and an anneal on PET-MAD-S 1.6, 6 runs (105 to 106 atoms): 3,027 to 5,279 s each on 4 vCPUs (AMD EPYC, Intel Xeon).", "r²SCAN+rVV10 relaxation in VASP, 6 runs (105 to 106 atoms): 534 to 1,345 s each on 16 vCPUs (AMD EPYC).", "r²SCAN response to a field in VASP, 4 runs (105 to 106 atoms): 1,145 to 2,330 s each on 16 vCPUs (AMD EPYC, Intel Xeon).", "r²SCAN+rVV10 force constants in VASP, 4 runs (105 to 106 atoms): 357 to 718 s each on 16 vCPUs (AMD EPYC).", "r²SCAN+rVV10 elastic constants in VASP, 6 runs (105 to 106 atoms): 835 to 1,280 s each on 16 vCPUs (AMD EPYC, Intel Xeon).", "HSE06 levels in VASP, 4 runs (105 to 106 atoms): 69 to 87 s each on 16 vCPUs (AMD EPYC, Intel Xeon).", "r²SCAN optical spectrum in VASP, 4 runs (105 to 106 atoms): 278 to 490 s each on 16 vCPUs (AMD EPYC)."]}